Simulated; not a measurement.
{"formula": "ZnNi2TeO6", "space_group": "Pnnm", "property": "dielectric response", "method": {"name": "r²SCAN+U (U = 2.4 eV on Ni) finite displacements for the vibrations and the Born charges, by forces and Berry phases, and HSE06 perturbation theory for the electronic permittivity, at 0 K, in its magnetic order", "program": "dft", "known_error": "In our tests of this method on magnetic insulators in which HSE06 gave a value, most of them with a U, the electronic permittivity was typically 5% from the measured one (12 crystals, whose mean errors reached 10%), and the static one typically 7% (15, many measured at room temperature, whose mean errors reached 21%)."}, "notes": ["Perturbation theory here doesn't take r²SCAN with spin, so the electronic permittivity is HSE06's, on the same structure.", "The indices and the reflectance, at normal incidence, hold well below the gap and above the vibrations, and the polarisability is by Clausius and Mossotti's relation. A single permittivity is a mean over directions, and the single index and the reflectance follow from the mean electronic permittivity. The principal indices are listed lowest first, and the birefringence is their spread.", "Tensors have x along a and y in the plane of a and b, and a Born tensor is that of the atom at its site's listed position, with a row for each direction of the field. An element's sites are numbered in the structure's order.", "The listed frequencies are harmonic, at Γ and transverse, with each degenerate set given once, and a negative one is imaginary. Stability away from Γ wasn't calculated.", "The values leave out spin–orbit coupling.", "The remaining notes are on the crystal's structure and ground state.", "In our tests on oxides of divalent Mn or Ni, the gap in r²SCAN with a U was mostly too narrow, by up to 1.8 eV.", "r²SCAN+U can choose the wrong magnetic order, or give one to a crystal that really has none."], "values": {"static_permittivity": null, "electronic_permittivity": 4.07, "ionic_permittivity": null, "refractive_index": 2.02, "principal_refractive_indices": [1.993, 1.996, 2.066], "birefringence": 0.074, "reflectance_below_the_gap": 0.114, "electronic_polarisability_Å3_per_formula_unit": 13.2, "static_permittivity_tensor": null, "electronic_permittivity_tensor": [[3.98, 0, 0], [0, 4.27, 0], [0, 0, 3.97]], "born_charges_e": [{"site": "Zn", "mean": 2.36, "tensor": [[2.8, -0.23, 0], [0.01, 2.42, 0], [0, 0, 1.86]]}, {"site": "Ni", "mean": 2.08, "tensor": [[1.92, 0.17, 0], [0.02, 2.13, 0], [0, 0, 2.19]]}, {"site": "Te", "mean": 5.14, "tensor": [[4.6, -0.05, 0], [0.16, 5.92, 0], [0, 0, 4.91]]}, {"site": "O1", "mean": -2.03, "tensor": [[-1.92, -0.53, 0], [-0.45, -2.41, 0], [0, 0, -1.77]]}, {"site": "O2", "mean": -1.9, "tensor": [[-1.85, -0.01, 0.43], [-0.02, -1.94, 0.11], [0.41, 0.12, -1.9]]}], "infrared_active_frequencies_cm-1": [-131, -124, -74, 119, 126, 185, 210, 238, 248, 255, 299, 315, 330, 341, 362, 374, 404, 406, 453, 480, 487, 630, 636, 644, 843, 843], "permittivity_that_each_adds": null, "other_optical_frequencies_cm-1": [7, 52, 123, 171, 187, 188, 193, 219, 234, 235, 246, 267, 286, 294, 360, 371, 375, 396, 402, 433, 450, 471, 504, 538, 596, 611, 643, 670, 673, 800, 800], "highest_polar_longitudinal_frequency_cm-1": 878}, "structure": {"cell": {"a": 5.034, "b": 5.146, "c": 8.424}, "sites": [["Zn", "2a", 0, 0, 0], ["Ni", "4f", 0, 0.5, 0.3], ["Te", "2b", 0, 0, 0.5], ["O", "4g", 0.3094, 0.1757, 0], ["O", "8h", 0.2222, 0.1661, 0.3421]], "relaxed_in": "r²SCAN+U (U = 2.4 eV on Ni)", "starting_structure": "a calculated one from the Alexandria database"}, "ground_state": {"method": "r²SCAN+U", "program": "dft", "energy_above_hull_meV_per_atom": 58, "magnetic_order": "antiferromagnetic"}, "notes_on_the_results": {"notes": ["The static permittivity is too unsure to count as a result. A vibration at Γ is imaginary, at 131i cm⁻¹, so in r²SCAN+U the crystal would distort, unless zero-point motion or heat holds it. The ions' response holds only at a minimum. Moving the atoms along the vibration at 131i cm⁻¹ would lower the space group to Pmn2_1. From the electrons and the real vibrations alone, the static permittivity would be 7.18 along a, 9.72 along b and 9.47 along c, with a mean of 8.79. That leaves out a polar vibration that came out imaginary or at zero, so a real crystal's value may be far higher for a field along that vibration's dipole.", "The lowest optical vibration's kinetic energy is 79% Zn and 14% O, and the highest one's 88% O and 10% Zn.", "By site, the lowest vibration's kinetic energy is 79% Zn and 12% O2.", "The structure's symmetry forbids piezoelectricity.", "For comparison, the crystal was relaxed again and calculated wholly in PBEsol, with a U of 6.2 eV on Ni. Its volume there is 0.3% larger. Its gap on the k-mesh is then 1.69 eV. That gives a mean electronic permittivity of 4.77 and no firm static one, with the lowest vibration at 132i cm⁻¹. That relaxation, and any run in PBEsol with phonons or Berry phases, count in this record's times, but not in its values."]}, "run_times": {"this_property": ["r²SCAN+U finite-difference Γ-point phonons with their ground state (20 atoms, 64 k-points, spin-polarised): 7.5 min on 16 vCPUs (AMD EPYC).", "r²SCAN+U single point with Berry-phase polarisation, 18 runs (20 atoms, 144 k-points, spin-polarised): 22 to 50 s each on 16 vCPUs, summing to 12 min.", "HSE06 single point (20 atoms, 24 k-points, spin-polarised): 47 s on 16 vCPUs (AMD EPYC).", "HSE06 DFPT permittivity and Born charges with their ground state (20 atoms, 24 k-points, further k-points of its own for the field's response, spin-polarised): 5.9 min on 32 vCPUs (AMD EPYC).", "PBEsol+U single point, 2 runs (20 atoms, spin-polarised): 22 s (48 k-points) and 56 s (180 k-points) on 4 vCPUs (AMD EPYC).", "PBEsol+U relaxation (20 atoms, 48 k-points, spin-polarised, 5 steps): 13 s on 16 vCPUs (AMD EPYC).", "PBEsol+U single point with band energies, 2 runs (20 atoms, 180 k-points, spin-polarised): 18 s (bands at 8 k-points) and 31 s (bands at 81 k-points) on 16 vCPUs (AMD EPYC).", "PBEsol+U DFPT Γ-point phonons, permittivity and Born charges with their ground state (20 atoms, 64 k-points, further k-points of its own for the field's response, spin-polarised): 2.2 min on 16 vCPUs (AMD EPYC).", "Together these used 9.4 vCPU-hours."]}}